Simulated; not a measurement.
{"formula": "Na2HfSe2S", "space_group": "C2/m", "property": "band gap", "method": {"name": "HSE06, without phonons or spin–orbit coupling, but for the values that name the coupling", "program": "dft", "known_error": "In our tests on 150 semiconductors to which it gave 1 to 4 eV, HSE06 missed the measured gap by 0.3 eV on average, and was up to about 1 eV too narrow in ionic ones."}, "notes": ["The change that spin–orbit coupling makes to the gap is from HSE06 made self-consistent with it.", "In our tests on 16 gaps under 4 eV, HSE06 with the coupling was 0.2 eV narrower than measured on average, and it can be 1 eV narrower in an ionic crystal.", "Coordinates of k are in the reciprocal axes of the conventional cell."], "structure": {"cell": {"a": 6.858, "b": 11.75, "c": 7.118, "beta": 108.7}, "sites": [["Na", "2a", 0, 0, 0], ["Na", "2d", 0, 0.5, 0.5], ["Na", "4g", 0, 0.3479, 0], ["Hf", "4h", 0, 0.1619, 0.5], ["Se", "8j", 0.2441, 0.1807, 0.2729], ["S", "4i", 0.206, 0, 0.7144]], "relaxed_in": "r²SCAN", "starting_structure": "a calculated one from the Open Quantum Materials Database"}, "values": {"band_gap_eV": 2.48, "gap_type": "indirect, but nearly direct", "valence_top_at": "Γ", "conduction_bottom_at": "zone-boundary point k = (0, 1, 0)", "least_direct_gap_eV": 2.49, "least_direct_gap_at": "zone-boundary point k = (0, 1, 0)", "band_gap_with_spin_orbit_eV": 2.37, "gap_type_with_spin_orbit": "indirect", "least_direct_gap_with_spin_orbit_eV": 2.44}, "ground_state": {"method": "r²SCAN", "program": "dft", "energy_above_hull_meV_per_atom": 4, "band_gap_eV": 2.01, "band_gap_with_spin_orbit_eV": 1.91, "magnetic_order": "none"}, "run_times": {"this_property": ["HSE06 single point with band energies, 2 runs (12 atoms): 9 s (18 k-points, bands at 1 k-point) and 24 s (36 k-points, bands at 5 k-points) on 16 vCPUs (AMD EPYC).", "HSE06+SOC single point with band energies (12 atoms, 18 k-points, bands at 1 k-point): 82 s on 32 vCPUs (Intel Xeon).", "Together these used 53 vCPU-minutes."]}}